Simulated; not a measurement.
{"material": "amorphous Si₈₃Zr₁₂La₅ oxide", "nominal_atomic_percent": {"La": 1.68, "O": 66.39, "Si": 27.9, "Zr": 4.03}, "how_its_cells_were_made": "The learned potential PET-MAD-S 1.6 cooled 6 melts of about 101 atoms (starting temperature 4100 to 4400 K) at 90 to 98 K/ps, with its pressure corrected to DFT's, to 45% of their starting temperature, and then to 300 K in a few ps. VASP, in r²SCAN+rVV10 without spin, then relaxed each glass's atoms and volume at 0 K. Springs kept the hot anions from pairing. So fast a quench leaves more disorder than a real glass has, and the composition may really crystallise or unmix.", "cell": "Number 5 of 6. One cell's values scatter about the glass's.", "atoms_in_the_cell": {"O": 68, "Si": 29, "Zr": 5}, "structure": {"method": "A learned potential's quench, last relaxed in r²SCAN+rVV10 by our DFT code.", "cubic_cell_side_angstrom": 11.283, "positions_angstrom": {"O": [[5.5, 10.43, 10.18], [3.28, 2.67, 3.77], [3.82, 9.12, 3.14], [2.36, 4.95, 2.73], [3.62, 6.07, 8.88], [2.81, 8.17, 10.21], [5.74, 10.27, 1.83], [9.78, 9.81, 6.58], [6.39, 1.62, 6.06], [9.01, 0.46, 4.77], [2.52, 8.05, 7.62], [3.2, 11.24, 1.76], [10.71, 6.22, 3.93], [8.68, 5.22, 2.36], [9.5, 1.17, 9.52], [3.71, 7.78, 5.35], [4.79, 0.14, 3.9], [2.27, 7.15, 1.28], [1.08, 5.47, 5.69], [8.2, 9.8, 3.0], [0.11, 0.51, 5.61], [10.52, 9.68, 4.11], [6.04, 8.03, 4.32], [0.24, 8.1, 11.17], [1.61, 4.55, 8.01], [6.95, 8.0, 10.47], [9.48, 6.04, 10.86], [0.48, 1.62, 0.53], [7.38, 0.89, 2.72], [9.3, 7.81, 8.43], [1.15, 8.01, 5.27], [5.29, 3.31, 10.88], [10.23, 7.16, 6.23], [2.54, 10.13, 6.05], [10.27, 3.74, 0.8], [6.45, 3.33, 1.87], [3.69, 1.11, 10.25], [9.45, 7.76, 2.4], [0.79, 2.95, 2.7], [8.31, 2.91, 4.13], [5.63, 3.98, 4.74], [7.82, 4.06, 11.05], [10.64, 9.94, 1.56], [3.86, 10.82, 8.2], [7.14, 1.52, 11.18], [5.96, 6.1, 6.15], [2.89, 3.82, 10.09], [8.01, 2.65, 7.96], [4.33, 6.61, 2.98], [10.57, 2.29, 7.42], [5.03, 8.3, 8.67], [7.98, 6.3, 4.4], [4.03, 5.26, 0.75], [9.88, 3.81, 9.47], [3.54, 4.63, 6.18], [5.67, 3.73, 7.41], [1.41, 5.96, 10.29], [9.83, 9.76, 10.35], [1.39, 2.88, 6.02], [1.17, 10.49, 10.91], [7.99, 10.44, 0.61], [3.02, 2.86, 1.18], [5.9, 1.28, 8.66], [7.78, 8.1, 6.31], [1.54, 0.78, 7.68], [3.62, 1.28, 6.29], [7.44, 9.86, 8.79], [9.87, 1.62, 2.45]], "Si": [[4.36, 10.56, 2.63], [8.68, 1.45, 3.54], [2.47, 8.52, 6.07], [11.13, 9.7, 0.03], [2.35, 3.33, 2.67], [9.39, 4.43, 10.9], [1.94, 4.35, 6.45], [6.2, 9.07, 9.5], [5.17, 4.66, 6.17], [0.56, 1.64, 6.69], [6.5, 2.3, 7.5], [10.95, 2.5, 1.6], [6.92, 7.16, 5.35], [4.47, 7.91, 3.94], [3.86, 3.79, 0.09], [9.5, 2.49, 8.61], [9.29, 8.28, 6.9], [7.27, 10.7, 2.02], [2.88, 0.09, 7.05], [10.18, 10.75, 5.3], [9.27, 6.4, 3.25], [3.54, 7.7, 8.83], [3.24, 6.03, 1.94], [0.18, 6.72, 5.29], [2.37, 5.11, 9.3], [1.68, 7.36, 11.06], [4.73, 0.33, 9.33], [6.72, 3.01, 0.28], [9.72, 9.34, 2.74]], "Zr": [[7.21, 4.28, 3.37], [2.23, 0.74, 0.26], [4.77, 1.81, 4.83], [8.02, 0.04, 10.14], [8.94, 7.84, 10.3]]}}, "density": {"method": "The volume that VASP's r²SCAN+rVV10 gave after the learned potential's quench.", "known_error": "It was 4% from the measured density (root mean square) in 45 oxide glasses and dense films.", "g_per_cm3": 2.73}, "thermal_conductivity": {"method": "Calculated by the harmonic theory of Allen and Feldman, in r²SCAN+rVV10 without spin, by our plane-wave PAW DFT code. That relaxed the cell's atoms again at its volume, to 0.003 eV/Å, and found its force constants by perturbation theory, at 500 eV and Γ. They were interpolated to 4×4×4 wavevectors, with the long-ranged forces of the Born charges. A mode's diffusivity sums its couplings to the others by the heat flux, and we gave that sum's delta function a Gaussian's standard deviation of 1.4 meV, which is four spacings of the lower half of the modes. The modes have Bose–Einstein statistics, and the structure is frozen at every temperature. Anharmonicity, the long free paths of sound waves, any electrons' heat and a film's interfaces are left out.", "known_error": "It usually reads low, and it failed its check on films. For about 55 bulk oxide glasses at room temperature, it gave a median 0.8 of the measured value, and 0.65 to 1.1 for eight in ten. About a quarter of those were measured as diffusivities, which we multiplied by our own heat capacities. For 19 oxide and nitride films the median was 0.8 too, but that range was 0.5 to 1.6, and it predicted the changes between one laboratory's films no better than assuming none. In–Zn and In–Ga–Zn oxides read 0.45 to 0.75, and no oxide of Hf or Zr could be checked. Other temperatures are nearly unchecked, and the cold values can be much lower still, as Si₃N₄'s was at 100 K.", "at_300_k_w_per_m_k": 0.909, "along_x_y_and_z_at_300_k_w_per_m_k": [1.0, 0.935, 0.792], "by_temperature_w_per_m_k": {"100 K": 0.489, "150 K": 0.656, "200 K": 0.768, "250 K": 0.849, "300 K": 0.909, "400 K": 0.993, "500 K": 1.05, "600 K": 1.08}}, "dielectric_response": {"method": "Perturbation theory in r²SCAN+rVV10 by our DFT code, on a shifted 2×2×2 mesh, with the ions' part from the harmonic modes at Γ. One soft mode can dominate that part in a cell.", "known_error": "These weren't themselves checked against measurements. In 356 oxide cells both constants were a median 2% above those of a method in VASP, whose static constant erred by about 25% against measured oxides. That one was 1.6 to 1.8 times too high for five of nine films with much La or Zr, and only 0.4 to 0.6 of the four highest measured constants, those of Nb₂O₅, SrTa₂O₆, LaLuO₃ and a bismuth borate.", "electronic_dielectric_constant": 2.48, "static_dielectric_constant": 5.94, "mean_born_charges_e": {"O": -1.75, "Si": 3.36, "Zr": 4.25}}, "run_times": ["r²SCAN+rVV10 relaxation, perturbation theory with a field and Allen–Feldman sums in our DFT code (102 atoms): 419 s on 16 vCPUs (AMD EPYC)."]}